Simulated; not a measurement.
{"formula": "AuInSnS3", "space_group": "Cmcm", "property": "band gap under pressure", "method": {"name": "r²SCAN, from cells of slightly less and more volume with the shape and atoms relaxed, at 0 K", "program": "dft", "known_error": "In our tests of r²SCAN on nine mostly stiff crystals without moments, the gap's dE/d ln V was on average 1.0 eV from the measured one and its dE/dP 7 meV per GPa, though a soft crystal's error per GPa can be many times that."}, "notes": ["The slopes leave out spin–orbit coupling, which can change them."], "caution": "Some of these results are doubtful; see the notes after them.", "values": {"gap_slope_with_pressure_meV_per_GPa": null, "gap_slope_with_log_volume_eV": null, "least_direct_gap_slope_with_log_volume_eV": 3.59, "hydrostatic_bulk_modulus_GPa": 44.8}, "structure": {"cell": {"a": 3.842, "b": 14.207, "c": 10.196}, "sites": [["Au", "4c", 0, 0.3435, 0.25], ["In", "4a", 0, 0, 0], ["Sn", "4c", 0, 0.6844, 0.25], ["S", "4c", 0, 0.0548, 0.25], ["S", "8f", 0, 0.3747, 0.0248]], "relaxed_in": "r²SCAN", "starting_structure": "a calculated one from the Open Quantum Materials Database"}, "ground_state": {"method": "r²SCAN", "program": "dft", "energy_above_hull_meV_per_atom": 23, "band_gap_eV": 0.96, "band_gap_with_spin_orbit_eV": 0.91, "magnetic_order": "none"}, "notes_on_the_results": {"notes": ["With 2% less and more volume (steps of 0.02 in ln V), and the shape and atoms relaxed, the pressure changes by +0.95 and −0.85 GPa, which is a bulk modulus of 44.8 GPa. Each 1% of volume changes a by 0.28%, b by 0.62% and c by 0.10%.", "The r²SCAN gap changes by −109 meV when squeezed and by +81 meV when stretched. Those make no single slope, as the bottom of the conduction bands moves to another k-point when squeezed. The squeezed side alone gives a dE/d ln V of 5.45 eV and the stretched side 4.07, and neither counts as a result.", "The least direct gap changes by −76 meV when squeezed and by +68 meV when stretched, so its dE/d ln V is 3.59 eV and its dE/dP is −80.2 meV per GPa.", "The remaining notes are on the crystal's structure and ground state.", "At its size, the gap in r²SCAN is typically 20 to 40% too narrow, by our tests, and can be under half the real one."]}, "run_times": {"this_property": ["r²SCAN relaxation in a fixed cell, 6 runs (12 atoms, 144 k-points): from 15 s (4 steps) to 20 s (5 steps) on 16 vCPUs (AMD EPYC), summing to 1.7 min.", "r²SCAN single point with band energies, 3 runs (12 atoms): from 19 s (48 k-points, bands at 32 k-points) to 22 s (96 k-points, bands at 32 k-points) on 4 vCPUs (AMD EPYC), summing to 61 s.", "Together these used 32 vCPU-minutes."]}}